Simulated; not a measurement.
{"formula": "SrAg2ZrCl8", "space_group": "P-1", "property": "spin–orbit splittings at the band edges", "method": {"name": "r²SCAN with spin–orbit coupling", "program": "dft", "known_error": "In our tests on 11 semiconductors with no atom heavier than tellurium, r²SCAN's split-off energies were typically 5% under the measured ones (in Carrier and Wei, arXiv:cond-mat/0403409), while its gaps are usually too narrow, and its spin splittings have had only one test against measurement (Sakano et al., arXiv:1205.3005)."}, "notes": ["The bands, and so the gap, were made self-consistent with spin–orbit coupling, with no atom moved.", "The crystal has an inversion, which with time reversal keeps every level twofold, so no band's spins are split.", "Coordinates of k are in the reciprocal axes of the conventional cell.", "The remaining notes are on the crystal's structure and ground state.", "r²SCAN+rVV10 puts Cu's and Ag's filled d levels too high, so such a compound's gap is typically 1 to 2 eV too narrow, and can close."], "caution": "The crystal's structure or ground state is in some doubt; see the notes after the results.", "values": {"r²SCAN_gap_without_the_coupling_eV": 2.34, "r²SCAN_gap_with_the_coupling_eV": 2.32, "valence_top_at": "near k = (0.25, 0.29, 0.54)", "conduction_bottom_at": "zone-boundary point k = (0, 0.5, 0)", "valence_spin_splitting_meV": 0, "valence_spin_splitting_coefficient_α_eV_Å": 0, "conduction_spin_splitting_meV": 0, "conduction_spin_splitting_coefficient_α_eV_Å": 0}, "structure": {"cell": {"a": 6.45, "b": 6.357, "c": 8.311, "alpha": 69.39, "beta": 87.93, "gamma": 78.91}, "sites": [["Ag", "2i", 0.4913, 0.2795, 0.2088], ["Sr", "1a", 0, 0, 0], ["Zr", "1b", 0, 0, 0.5], ["Cl", "2i", 0.063, 0.2823, 0.21], ["Cl", "2i", 0.1326, 0.224, 0.6495], ["Cl", "2i", 0.3567, 0.7806, 0.4997], ["Cl", "2i", 0.4159, 0.74, 0.0827]], "relaxed_in": "r²SCAN+rVV10", "starting_structure": "a calculated one from the Alexandria database"}, "ground_state": {"method": "r²SCAN+rVV10", "program": "dft", "energy_above_hull_meV_per_atom": 54, "magnetic_order": "none"}, "notes_on_the_results": {"notes": ["Without the coupling, neither edge is a threefold level that lies clear of the other bands, so no split-off energy is given.", "The remaining notes are on the crystal's structure and ground state.", "The crystal's relaxation moved far from the starting structure."]}, "run_times": {"this_property": ["r²SCAN single point (12 atoms, 40 k-points): 18 s on 4 vCPUs (Intel Xeon).", "r²SCAN single point (12 atoms, 144 k-points): 14 s on 16 vCPUs (Intel Xeon).", "r²SCAN single point with band energies, 2 runs (12 atoms, 40 k-points): 11 s (bands at 59 k-points) and 19 s (bands at 145 k-points) on 16 vCPUs (Intel Xeon).", "r²SCAN single point with band energies (12 atoms, 40 k-points, bands at 15 k-points): 18 s on 4 vCPUs (Intel Xeon).", "r²SCAN+SOC single point with band energies (12 atoms, 40 k-points, with a search for the band edges over many further k-points): 11 s on 16 vCPUs (AMD EPYC).", "Together these used 17 vCPU-minutes."]}}